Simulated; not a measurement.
{"formula": "Cr3C", "space_group": "Cmcm", "property": "relaxed structure and formation energy", "method": {"name": "r²SCAN", "program": "dft", "known_error": "On magnetic metals in our tests, it missed measured formation enthalpies by 0.08 eV per atom and volumes by 2% on average. Its competing phases and elements may have used any of our builds. Put on one zero, their energies agreed within 0.13 meV per atom in nine of ten, but about one magnetic run in fifty ended in another state."}, "notes": ["A learned potential took the relaxation's first steps, and DFT finished it. No distortion of lower symmetry was looked for, except any that an order of spins or orbitals brings, so the crystal may be unstable against one.", "The hull is built from a list of measured and predicted phases of these elements, in the same method. Most of those were relaxed by a learned potential and then loosely by DFT, which in a few left the potential's cell as it was.", "In our tests the cohesive energies of 22 transition metals missed by 0.4 eV per atom on average, and a compound carries its elements' errors in proportion.", "The states at the Fermi level are averaged over about 0.1 eV.", "A label such as Cr1 counts that element's sites, in the structure's order.", "r²SCAN puts the magnetic metals Cr, Fe and Co too low in energy beside many of their compounds, so one that has been made can seem unstable, most of all where that element is among its competing phases. In our tests, the formation energies of CoSb, Co₂P, Zr₂Co, HfCo₂, FeGe, FeSi and Cr₃Si lay about 0.1 to 0.2 eV per atom above measured ones, but those of Pt's alloys with Cr or Fe (CrPt₃, FePt, FePt₃ and Fe₃Pt) lay about as far below.", "r²SCAN can give a metal moments that are too large, or that the real one lacks, and can choose the wrong order."], "values": {"formation_energy_eV_per_atom": 0.113, "energy_above_hull_meV_per_atom": 116, "cohesive_energy_eV_per_atom": 4.41, "band_gap_eV": 0.0, "states_at_fermi_level_per_eV_per_atom": 0.74, "unenhanced_sommerfeld_coefficient_mJ_per_K2_per_mol_of_atoms": 1.74, "density_g_per_cm3": 6.87, "volume_Å3_per_atom": 10.15, "magnetic_order": "antiferromagnetic", "kind_of_order_is_decided_in_this_method": true, "net_moment_μB_per_formula_unit": 0.0, "dimensions_of_bonding": 3, "is_polar": false, "nearest_neighbours_Å": {"Cr–C": 2.08}, "neighbours": {"Cr1": "2 C at 2.09 Å (85° apart) and 12 Cr at 2.58 to 2.83 Å", "Cr2": "3 C (2 at 2.08 and 1 at 2.23 Å) and 11 Cr at 2.41 to 2.83 Å", "C": "8 Cr (4 at 2.08, 2 at 2.09 and 2 at 2.23 Å)"}, "lowest_mixture_of_other_formulas": [{"formula": "Cr3C2", "space_group": "Pnma", "share_of_atoms": 0.625, "formation_energy_eV_per_atom": -0.004, "structure_is_from": "the Materials Project"}, {"formula": "Cr", "share_of_atoms": 0.375}], "energy_above_that_mixture_meV_per_atom": 116}, "structure": {"cell": {"a": 2.826, "b": 8.743, "c": 6.569}, "sites": [["Cr", "4c", 0, 0.0708, 0.25], ["Cr", "8f", 0, 0.3514, 0.0627], ["C", "4c", 0, 0.7472, 0.25]], "relaxed_in": "r²SCAN", "before_relaxation": {"source": "a calculated one from the Alexandria database", "space_group": "Cmcm", "cell": {"a": 2.799, "b": 8.345, "c": 6.657}, "sites": [["Cr", "4c", 0, 0.0717, 0.25], ["Cr", "8f", 0, 0.3574, 0.0598], ["C", "4c", 0, 0.7575, 0.25]]}}, "notes_on_the_results": {"notes": ["Through its 2 C, Cr1 shares edges with 2 Cr, and corners with 10 Cr (Cr–C–Cr 73 to 141°). Through its 3 C, Cr2 shares edges with 4 Cr, and corners with 13 Cr (Cr–C–Cr 73 to 141°).", "The formation energy is relative to antiferromagnetic bcc Cr and graphite.", "Another structure of this formula, one from the Materials Project in space group Pnma, lies 3 meV per atom below the crystal, which counts as a tie, and its volume is about 4% smaller."]}, "run_times": {"relaxation_and_ground_state": ["The learned potential PET-OMat, first guess at the structure, which DFT may not use (8 atoms): 9 s on 4 vCPUs (Intel Xeon).", "r²SCAN single point, 15 runs (8 atoms): from 12 s (108 k-points, spin-polarised) to 40 s (600 k-points, spin-polarised, light settings) on 4 vCPUs (AMD EPYC), summing to 6.2 min.", "r²SCAN single point, 16 runs (spin-polarised): from 9 s (16 atoms, 288 k-points, light settings) to 22 s (8 atoms, 576 k-points, light settings) on 16 vCPUs, summing to 4.0 min.", "r²SCAN relaxation, 6 runs (spin-polarised): from 18 s to 28 s (both of those: 8 atoms, 600 k-points, 6 steps) on 16 vCPUs (AMD EPYC), summing to 2.4 min.", "r²SCAN single point, 4 runs (spin-polarised, light settings): from 45 s (16 atoms, 288 k-points) to 2.4 min (8 atoms, 576 k-points) on 16 vCPUs (AMD EPYC), summing to 6.2 min.", "r²SCAN single point, 5 runs (8 atoms, spin-polarised): from 26 s (120 k-points) to 7.7 min (576 k-points, light settings) on 4 vCPUs (AMD EPYC), summing to 12 min.", "r²SCAN single point with band energies (16 atoms, 600 k-points, bands at 244 k-points, spin-polarised): 39 s on 16 vCPUs (AMD EPYC).", "Together these used 4.7 vCPU-hours."]}}